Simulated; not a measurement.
{"material": "SnS on BiITe", "family": "stacked monolayers of unlike semiconductors", "design": {"first": "BiITe", "second": "SnS"}, "what": "The band offsets of one monolayer on another. The barrier for an electron is the second sheet's conduction edge less the first's, and for a hole the first's valence edge less the second's. Where a sheet's two faces are of different elements, the one named last faces the other sheet. A polar sheet's free structure may be given either way up. No sheet's stability was tested. Structures are Cartesian, in Å.", "method": "The programs are VASP 6.6.1 (our patched build r9) and our DFT code, both without spin polarisation. Each free sheet is relaxed in r²SCAN+rVV10 in VASP, within its structure type, after a rough relaxation in PBEsol. Its band edges against the vacuum are from HSE06 in VASP, plus a shift by spin–orbit coupling. Its r²SCAN edges, which are given for comparison, are also VASP's, without the coupling. For BiITe, the spin–orbit shift is the difference between HSE06's bands with and without the coupling, in our DFT code. That sheet's bands are then interpolated onto a finer k-mesh, with the help of r²SCAN's bands with the coupling, also from our DFT code. The rise in the vacuum level across BiITe is from HSE06 in VASP, plus what the coupling adds to it in our DFT code's HSE06. For SnS, the spin–orbit shift is from r²SCAN in VASP. A slightly strained common cell gives the spacing, the binding and the dipole that joining makes, which is added to the offsets. The stack is relaxed in r²SCAN+rVV10 in VASP, with no dipole correction, and then in our DFT code, with a dipole correction, to forces of 0.03 eV/Å. Its binding and dipole are from single points in r²SCAN+rVV10 in our DFT code, with a dipole correction and without spin–orbit coupling. The common cell stands for a twisted or incommensurate stack, on which the spacing and binding depend. The sheets' mixing of states and screening of each other are left out, as are excitons, and an alloy is one ordered cell. The check against measurements used only VASP, with spin–orbit shifts from r²SCAN, so the steps in our DFT code are untested against measurement.", "check_against_measurements": {"summary": "No barrier for electrons was scored against a measurement in this family. Five between dichalcogenides of Mo, W or Pt were missed by 0.07 eV on average (Baranowski 2017, Li 2021, Catanzaro 2023, Zhao 2024, Zhang 2025). The one that was found for another sheet, from MoS₂ into BN, is converted from two measurements for holes that disagree (Xing 2020, Huberich 2026), and the calculation is 1.3 eV under their mean. The barrier for holes failed its check, mostly through doubtful measurements that it missed by up to 2.8 eV, as from WSe₂ into SnS₂ (Zribi 2019). It was 0.4 to 0.5 eV too small into BN from three dichalcogenides (Ulstrup 2019, Sushko 2020, Magorrian 2022), and 0.4 too large from MoSe₂ into PbI₂ (Xiao 2020). From WS₂ into GaS it is 0.97 eV, against 0.58 for stoichiometric GaS and 0.92 for a sulphur-poor film (Lu 2021). The least change below is a guess from those misses. No binding energy was checked.", "properties": {"barrier for electrons": {"bar": "unchecked", "least_change_taken_as_resolved": "0.6 eV"}}, "failed": {"barrier for holes": "an error in a change of 1.12 eV, against a bar of 0.35 and 1.07 for predicting no change, mostly through three doubtful measurements among nine"}}, "caution": "Some of these results are doubtful; see the notes after them.", "first": {"name": "BiITe", "formula": "BiTeI", "structure_type": "octahedra, like CdI₂", "edges_against_the_facing_vacuum_eV": {"r2SCAN": {"valence": -5.803, "conduction": -3.918}, "HSE06": {"valence": -5.993, "conduction": -3.869}, "HSE06_with_spin_orbit_shift": {"valence": -5.725, "conduction": -4.751}}, "edges_in_this_cell's_zone": ["0.24 Å⁻¹ from Γ", "0.07 Å⁻¹ from Γ"], "gap_eV": 0.974, "least_direct_gap_eV": 1.144, "vacuum_rise_from_far_to_facing_side_eV": -0.572, "before_relaxing": {"symbols": ["I", "Bi", "Te"], "cell": [[4.3043, 0.0, 0.0], [-2.15215, 3.727633, 0.0], [0.0, 0.0, 17.378938]], "positions": [[0.0, 2.485089, 7.0], [0.0, 0.0, 8.698362], [2.15215, 1.242544, 10.378938]]}, "relaxed": {"symbols": ["I", "Bi", "Te"], "cell": [[4.355657, 0.0, 0.0], [-2.177829, 3.77211, 0.0], [0.0, 0.0, 17.788384]], "positions": [[-0.0, 2.51474, 7.0], [-0.0, 0.0, 9.077752], [2.177829, 1.25737, 10.788384]]}}, "second": {"name": "SnS", "formula": "SnS", "structure_type": "puckered, like black phosphorus", "edges_against_the_facing_vacuum_eV": {"r2SCAN": {"valence": -4.925, "conduction": -3.03}, "HSE06": {"valence": -5.128, "conduction": -2.912}, "HSE06_with_spin_orbit_shift": {"valence": -5.123, "conduction": -2.997}}, "edges_in_this_cell's_zone": ["0.56 Å⁻¹ from Γ", "0.66 Å⁻¹ from Γ"], "gap_eV": 2.126, "least_direct_gap_eV": 2.324, "vacuum_rise_from_far_to_facing_side_eV": -0.0, "before_relaxing": {"symbols": ["Sn", "S", "Sn", "S"], "cell": [[4.026, 0.0, 0.0], [0.0, 4.4408, 0.0], [0.0, 0.0, 16.5864]], "positions": [[0.0, 0.177632, 9.5864], [2.013, 2.042768, 9.5864], [2.013, 2.398032, 7.0], [0.0, -0.177632, 7.0]]}, "relaxed": {"symbols": ["Sn", "S", "Sn", "S"], "cell": [[3.966142, 0.0, 0.0], [0.0, 4.347258, 0.0], [0.0, 0.0, 16.953471]], "positions": [[0.0, 0.215361, 9.953471], [1.983071, 1.958268, 9.53263], [1.983071, 2.38899, 7.0], [0.0, 4.131897, 7.420841]]}}, "alignment": "type II, with electrons in BiITe and holes in SnS, 0.39 eV apart", "barriers_from_first_into_second_eV": {"electron": 1.74, "hole": -0.588}, "stack": {"principal_strains": [[0.0069, -0.0146], [0.0153, -0.0067]], "spacing_A": 3.338, "rigid_binding_meV_per_A2": 16.49, "rise_of_second_sheet_by_the_dipole_eV": -0.014, "before_relaxing": {"symbols": ["I", "Bi", "Te", "I", "Bi", "Te", "I", "Bi", "Te", "I", "Bi", "Te", "I", "Bi", "Te", "I", "Bi", "Te", "I", "Bi", "Te", "I", "Bi", "Te", "I", "Bi", "Te", "I", "Bi", "Te", "I", "Bi", "Te", "I", "Bi", "Te", "I", "Bi", "Te", "I", "Bi", "Te", "I", "Bi", "Te", "I", "Bi", "Te", "Sn", "S", "Sn", "S", "Sn", "S", "Sn", "S", "Sn", "S", "Sn", "S", "Sn", "S", "Sn", "S", "Sn", "S", "Sn", "S", "Sn", "S", "Sn", "S", "Sn", "S", "Sn", "S", "Sn", "S", "Sn", "S", "Sn", "S", "Sn", "S", "Sn", "S", "Sn", "S", "Sn", "S", "Sn", "S", "Sn", "S", "Sn", "S", "Sn", "S", "Sn", "S", "Sn", "S", "Sn", "S", "Sn", "S", "Sn", "S"], "cell": [[15.486151, 0.0, 0.0], [4.894474, 16.841862, 0.0], [0.0, 0.0, 24.710855]], "positions": [[16.779917, 13.333141, 7.0], [16.203183, 15.789246, 9.077752], [14.402828, 14.034885, 10.788384], [12.602475, 12.280524, 7.0], [12.02574, 14.736629, 9.077752], [10.225386, 12.982269, 10.788384], [15.556299, 9.122675, 7.0], [14.979564, 11.57878, 9.077752], [13.17921, 9.824419, 10.788384], [8.425033, 11.227908, 7.0], [7.848298, 13.684013, 9.077752], [6.047944, 11.929652, 10.788384], [11.378857, 8.070059, 7.0], [10.802122, 10.526164, 9.077752], [9.001767, 8.771803, 10.788384], [14.33268, 4.91221, 7.0], [13.755946, 7.368315, 9.077752], [11.955591, 5.613954, 10.788384], [4.24759, 10.175292, 7.0], [3.670856, 12.631397, 9.077752], [17.356652, 10.877036, 10.788384], [7.201414, 7.017442, 7.0], [6.624679, 9.473547, 9.077752], [4.824325, 7.719187, 10.788384], [10.155238, 3.859593, 7.0], [9.578503, 6.315698, 9.077752], [7.778149, 4.561337, 10.788384], [13.109062, 0.701744, 7.0], [12.532327, 3.157849, 9.077752], [10.731973, 1.403488, 10.788384], [3.023972, 5.964826, 7.0], [2.447237, 8.420931, 9.077752], [16.133034, 6.66657, 10.788384], [5.977796, 2.806977, 7.0], [5.401061, 5.263082, 9.077752], [3.600707, 3.508721, 10.788384], [13.826094, 16.49099, 7.0], [8.354885, 2.105233, 9.077752], [6.55453, 0.350872, 10.788384], [1.800353, 1.754361, 7.0], [1.223619, 4.210466, 9.077752], [14.909415, 2.456105, 10.788384], [9.648651, 15.438373, 7.0], [4.177442, 1.052616, 9.077752], [7.271562, 16.140118, 10.788384], [5.471209, 14.385757, 7.0], [0.0, 0.0, 9.077752], [18.580271, 15.087501, 10.788384], [13.492051, 3.427127, 14.757384], [10.929499, 4.211013, 15.178225], [10.55797, 3.988523, 17.710855], [10.113753, 1.404036, 17.290014], [9.742224, 1.181546, 14.757384], [7.179672, 1.965431, 15.178225], [6.808143, 1.742941, 17.710855], [11.258401, 16.000316, 17.290014], [15.123542, 9.041081, 14.757384], [12.56099, 9.824967, 15.178225], [12.189461, 9.602477, 17.710855], [11.745245, 7.01799, 17.290014], [11.373716, 6.7955, 14.757384], [8.811164, 7.579385, 15.178225], [8.439635, 7.356895, 17.710855], [7.995418, 4.772408, 17.290014], [7.623889, 4.549918, 14.757384], [5.061337, 5.333804, 15.178225], [4.689808, 5.111314, 17.710855], [4.245591, 2.526827, 17.290014], [3.874062, 2.304337, 14.757384], [1.31151, 3.088222, 15.178225], [16.426132, 2.865732, 17.710855], [0.495765, 0.281245, 17.290014], [20.50486, 16.900617, 14.757384], [13.047834, 0.84264, 15.178225], [12.676305, 0.62015, 17.710855], [17.126563, 14.877525, 17.290014], [16.755034, 14.655035, 14.757384], [14.192482, 15.438921, 15.178225], [13.820953, 15.216431, 17.710855], [13.376736, 12.631944, 17.290014], [13.005207, 12.409454, 14.757384], [10.442655, 13.193339, 15.178225], [10.071126, 12.970849, 17.710855], [9.626909, 10.386362, 17.290014], [9.25538, 10.163872, 14.757384], [6.692828, 10.947758, 15.178225], [6.321299, 10.725268, 17.710855], [5.877083, 8.140781, 17.290014], [5.505554, 7.918291, 14.757384], [2.943002, 8.702176, 15.178225], [18.057623, 8.479686, 17.710855], [2.127256, 5.895199, 17.290014], [17.241878, 5.672709, 14.757384], [14.679326, 6.456594, 15.178225], [14.307797, 6.234104, 17.710855], [13.86358, 3.649617, 17.290014], [10.886872, 15.777826, 14.757384], [8.32432, 16.561712, 15.178225], [7.952791, 16.339222, 17.710855], [7.508574, 13.754735, 17.290014], [7.137045, 13.532245, 14.757384], [4.574493, 14.31613, 15.178225], [19.689115, 14.09364, 17.710855], [3.758747, 11.509153, 17.290014], [18.873369, 11.286663, 14.757384], [16.310817, 12.070548, 15.178225], [15.939288, 11.848058, 17.710855], [15.495071, 9.263571, 17.290014]]}, "relaxed": {"symbols": ["I", "Bi", "Te", "I", "Bi", "Te", "I", "Bi", "Te", "I", "Bi", "Te", "I", "Bi", "Te", "I", "Bi", "Te", "I", "Bi", "Te", "I", "Bi", "Te", "I", "Bi", "Te", "I", "Bi", "Te", "I", "Bi", "Te", "I", "Bi", "Te", "I", "Bi", "Te", "I", "Bi", "Te", "I", "Bi", "Te", "I", "Bi", "Te", "Sn", "S", "Sn", "S", "Sn", "S", "Sn", "S", "Sn", "S", "Sn", "S", "Sn", "S", "Sn", "S", "Sn", "S", "Sn", "S", "Sn", "S", "Sn", "S", "Sn", "S", "Sn", "S", "Sn", "S", "Sn", "S", "Sn", "S", "Sn", "S", "Sn", "S", "Sn", "S", "Sn", "S", "Sn", "S", "Sn", "S", "Sn", "S", "Sn", "S", "Sn", "S", "Sn", "S", "Sn", "S", "Sn", "S", "Sn", "S"], "cell": [[15.486151, 0.0, 0.0], [4.894474, 16.841862, 0.0], [0.0, 0.0, 24.199048]], "positions": [[16.774652, 13.332293, 7.122291], [16.256954, 15.800644, 9.176468], [14.482296, 14.068459, 10.950544], [12.55465, 12.338351, 7.162578], [12.04865, 14.765407, 9.270244], [10.253891, 12.991335, 10.989049], [15.495673, 9.21045, 7.065614], [14.971842, 11.603502, 9.21662], [13.191435, 9.806971, 10.916555], [8.400335, 11.275758, 7.14193], [7.869441, 13.700226, 9.250053], [6.069713, 11.914308, 10.948826], [11.333779, 8.172707, 7.060074], [10.792772, 10.552178, 9.229793], [9.016957, 8.710576, 10.891246], [14.337407, 5.001004, 6.991972], [13.741611, 7.396129, 9.121298], [11.991343, 5.567281, 10.809499], [4.238711, 10.232523, 7.10199], [3.691511, 12.643664, 9.219194], [17.370409, 10.850128, 10.9008], [7.191096, 7.092591, 7.040539], [6.62445, 9.480774, 9.18892], [4.794414, 7.685145, 10.827653], [10.170712, 3.889694, 6.990583], [9.599809, 6.318639, 9.092642], [7.791661, 4.569528, 10.786403], [13.147339, 0.66765, 7.026723], [12.587708, 3.159154, 9.052195], [10.817782, 1.457632, 10.822015], [2.994566, 6.024227, 7.003186], [2.42043, 8.440935, 9.112646], [16.12227, 6.682191, 10.832684], [5.971935, 2.799595, 7.043286], [5.397243, 5.281268, 9.061917], [3.612495, 3.587187, 10.843334], [13.822788, 16.453726, 7.10406], [8.397402, 2.117519, 9.098385], [6.631917, 0.440849, 10.916947], [1.843248, 1.782323, 7.062711], [1.231433, 4.242888, 9.09817], [14.955458, 2.468714, 10.826854], [9.658715, 15.454558, 7.168466], [4.207086, 1.086617, 9.20282], [7.307989, 16.178967, 10.93561], [5.495299, 14.36058, 7.115703], [0.053725, 0.006999, 9.146786], [18.654255, 15.131122, 10.911004], [13.418118, 3.453631, 14.14253], [10.890408, 4.201144, 14.572506], [10.566997, 3.997092, 17.136506], [10.123355, 1.377148, 16.803215], [9.669175, 1.181866, 14.282449], [7.139265, 1.929343, 14.644447], [6.757888, 1.725114, 17.182651], [11.249321, 15.953567, 16.808421], [15.100685, 9.034991, 14.142386], [12.558275, 9.785801, 14.62604], [12.196707, 9.594863, 17.16728], [11.774645, 6.988053, 16.758913], [11.323305, 6.831058, 14.230109], [8.799142, 7.561574, 14.660592], [8.42631, 7.371592, 17.210879], [8.006416, 4.742198, 16.90828], [7.63304, 4.560751, 14.363638], [5.068171, 5.301569, 14.58595], [4.65119, 5.111894, 17.123706], [4.225468, 2.490557, 16.798055], [3.898025, 2.265521, 14.252373], [1.336413, 3.044769, 14.505842], [0.913547, 2.861724, 17.042669], [0.476847, 0.255004, 16.664987], [0.078396, 0.061456, 14.122261], [13.020589, 0.824209, 14.494462], [12.675471, 0.625669, 17.053863], [17.128951, 14.855888, 16.688976], [16.67718, 14.653234, 14.163028], [14.144026, 15.400382, 14.604911], [13.794608, 15.193873, 17.146872], [13.391101, 12.590594, 16.729298], [12.940975, 12.384617, 14.208168], [10.424786, 13.133679, 14.703763], [10.019744, 12.955496, 17.231083], [9.645369, 10.347297, 16.81724], [9.245397, 10.184389, 14.274456], [6.705837, 10.916717, 14.636157], [6.28517, 10.741144, 17.172504], [5.881105, 8.1145, 16.848827], [5.558814, 7.931927, 14.28952], [2.979001, 8.673566, 14.523485], [2.560372, 8.485584, 17.062006], [2.125252, 5.868998, 16.714714], [1.78694, 5.659513, 14.166925], [14.702097, 6.426621, 14.51127], [14.325093, 6.232072, 17.058446], [13.871017, 3.626529, 16.671046], [10.85265, 15.730437, 14.278751], [8.319266, 16.49932, 14.627173], [7.880734, 16.326883, 17.150831], [7.495798, 13.717711, 16.759223], [7.134202, 13.532366, 14.20699], [4.585463, 14.282492, 14.535047], [4.174214, 14.105885, 17.076213], [3.759206, 11.488406, 16.727252], [3.399321, 11.29602, 14.17601], [16.314889, 12.036694, 14.530265], [15.93737, 11.841977, 17.073234], [15.512439, 9.235818, 16.675651]]}}, "notes_on_the_results": {"warnings": ["One barrier is too near zero for this method to settle the type of alignment."]}, "run_times": ["HSE06 bands of a free sheet in our DFT code, on 12×12 k-points (3 atoms): 35 s on 16 vCPUs (Intel Xeon).", "HSE06 bands of a free sheet with spin–orbit coupling in our DFT code, on 12×12 k-points (3 atoms): 598 s on 16 vCPUs (Intel Xeon).", "r²SCAN bands of a free sheet with spin–orbit coupling in our DFT code, on 24×24 k-points (3 atoms): 79 s on 16 vCPUs (Intel Xeon).", "relaxation in r²SCAN+rVV10, in our DFT code (108 atoms): 128 s on 16 vCPUs (AMD EPYC).", "single point in r²SCAN+rVV10, in our DFT code, 3 runs (48 to 108 atoms): 27 to 134 s each on 16 vCPUs (AMD EPYC, Intel Xeon)."]}